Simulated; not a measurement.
{"formula": "Li4Ge5O12", "space_group": "P-1", "property": "electric field gradients and quadrupole couplings", "method": {"name": "r²SCAN", "program": "dft", "known_error": "In our tests on 74 crystals, 83 quadrupole couplings of various elements lay typically 10% from the measured ones, and within 25% four times in five, though small ones can be far off."}, "notes": ["The gradients are for atoms at rest. Vzz is the tensor's principal value of largest size. A coupling is the size of eQVzz/h, for the isotope's tabulated quadrupole moment Q (Stone, IAEA, INDC(NDS)-0833, 2021). A site's number counts its element's sites in the structure's order.", "The remaining notes are on the crystal's structure and ground state.", "The gap in r²SCAN is typically 20 to 30% too narrow, by our tests."], "caution": "Some of these results are doubtful; see the notes after them.", "structure": {"cell": {"a": 5.116, "b": 9.142, "c": 9.587, "alpha": 73.07, "beta": 78.02, "gamma": 78.98}, "sites": [["Li", "2i", 0.1356, 0.4078, 0.4064], ["Li", "2i", 0.2729, 0.9061, 0.0231], ["Li", "2i", 0.3138, 0.7673, 0.5568], ["Li", "2i", 0.3471, 0.5767, 0.113], ["Ge", "2i", 0.118, 0.5943, 0.8513], ["Ge", "2i", 0.1891, 0.254, 0.9353], ["Ge", "2i", 0.188, 0.0996, 0.6814], ["Ge", "2i", 0.2645, 0.097, 0.2691], ["Ge", "2i", 0.4096, 0.4203, 0.6453], ["O", "2i", 0.0498, 0.2602, 0.3022], ["O", "2i", 0.0523, 0.4309, 0.7757], ["O", "2i", 0.0992, 0.9344, 0.3732], ["O", "2i", 0.1025, 0.1005, 0.8665], ["O", "2i", 0.1491, 0.7326, 0.9507], ["O", "2i", 0.2327, 0.4224, 0.0136], ["O", "2i", 0.2663, 0.5676, 0.4841], ["O", "2i", 0.3182, 0.2636, 0.5684], ["O", "2i", 0.3468, 0.0995, 0.0829], ["O", "2i", 0.4325, 0.9361, 0.6594], ["O", "2i", 0.4449, 0.5797, 0.7302], ["O", "2i", 0.4866, 0.7293, 0.1886]], "relaxed_in": "r²SCAN", "starting_structure": "a measured one from the Crystallography Open Database"}, "values": {"sites": {"Li1": {"Vzz_1e21_V_per_m2": -0.063, "asymmetry": 0.93, "Vzz_axis": "towards a neighbouring O", "isotope": "7Li", "quadrupole_coupling_size_MHz": 0.061, "highest_NQR_line_MHz": 0.035}, "Li2": {"Vzz_1e21_V_per_m2": -0.091, "asymmetry": 0.33, "Vzz_axis": "towards a neighbouring O", "isotope": "7Li", "quadrupole_coupling_size_MHz": 0.088, "highest_NQR_line_MHz": 0.045}, "Li3": {"Vzz_1e21_V_per_m2": -0.085, "asymmetry": 0.84, "Vzz_axis": "at 16° to its shortest bond (to O)", "isotope": "7Li", "quadrupole_coupling_size_MHz": 0.082, "highest_NQR_line_MHz": 0.046}, "Li4": {"Vzz_1e21_V_per_m2": 0.119, "asymmetry": 0.57, "Vzz_axis": "towards a neighbouring O", "isotope": "7Li", "quadrupole_coupling_size_MHz": 0.115, "highest_NQR_line_MHz": 0.06}, "Ge1": {"Vzz_1e21_V_per_m2": -5.37, "asymmetry": 0.59, "isotope": "73Ge", "quadrupole_coupling_size_MHz": 25.5, "highest_NQR_line_MHz": 4.12}, "Ge2": {"Vzz_1e21_V_per_m2": -9.38, "asymmetry": 0.25, "isotope": "73Ge", "quadrupole_coupling_size_MHz": 44.5, "highest_NQR_line_MHz": 7.37}, "Ge3": {"Vzz_1e21_V_per_m2": 5.08, "asymmetry": 0.9, "isotope": "73Ge", "quadrupole_coupling_size_MHz": 24.1, "highest_NQR_line_MHz": 3.73}, "Ge4": {"Vzz_1e21_V_per_m2": 4.51, "asymmetry": 0.63, "isotope": "73Ge", "quadrupole_coupling_size_MHz": 21.4, "highest_NQR_line_MHz": 3.44}, "Ge5": {"Vzz_1e21_V_per_m2": -5.32, "asymmetry": 0.55, "isotope": "73Ge", "quadrupole_coupling_size_MHz": 25.2, "highest_NQR_line_MHz": 4.1}, "O1": {"Vzz_1e21_V_per_m2": 10.6, "asymmetry": 0.67, "isotope": "17O", "quadrupole_coupling_size_MHz": 6.54, "highest_NQR_line_MHz": 1.83}, "O2": {"Vzz_1e21_V_per_m2": -4.1, "asymmetry": 0.47, "isotope": "17O", "quadrupole_coupling_size_MHz": 2.54, "highest_NQR_line_MHz": 0.731}, "O3": {"Vzz_1e21_V_per_m2": 11.1, "asymmetry": 0.96, "isotope": "17O", "quadrupole_coupling_size_MHz": 6.85, "highest_NQR_line_MHz": 1.82}, "O4": {"Vzz_1e21_V_per_m2": 10.3, "asymmetry": 0.63, "isotope": "17O", "quadrupole_coupling_size_MHz": 6.35, "highest_NQR_line_MHz": 1.78}, "O5": {"Vzz_1e21_V_per_m2": -8.74, "asymmetry": 0.88, "isotope": "17O", "quadrupole_coupling_size_MHz": 5.41, "highest_NQR_line_MHz": 1.46}, "O6": {"Vzz_1e21_V_per_m2": -4.36, "asymmetry": 0.37, "isotope": "17O", "quadrupole_coupling_size_MHz": 2.7, "highest_NQR_line_MHz": 0.789}, "O7": {"Vzz_1e21_V_per_m2": 7.77, "asymmetry": 0.96, "isotope": "17O", "quadrupole_coupling_size_MHz": 4.81, "highest_NQR_line_MHz": 1.28}, "O8": {"Vzz_1e21_V_per_m2": 10.8, "asymmetry": 0.54, "isotope": "17O", "quadrupole_coupling_size_MHz": 6.66, "highest_NQR_line_MHz": 1.9}, "O9": {"Vzz_1e21_V_per_m2": 10.6, "asymmetry": 0.6, "isotope": "17O", "quadrupole_coupling_size_MHz": 6.56, "highest_NQR_line_MHz": 1.85}, "O10": {"Vzz_1e21_V_per_m2": 11.1, "asymmetry": 0.96, "isotope": "17O", "quadrupole_coupling_size_MHz": 6.85, "highest_NQR_line_MHz": 1.82}, "O11": {"Vzz_1e21_V_per_m2": 8.32, "asymmetry": 0.83, "isotope": "17O", "quadrupole_coupling_size_MHz": 5.15, "highest_NQR_line_MHz": 1.4}, "O12": {"Vzz_1e21_V_per_m2": -9.15, "asymmetry": 0.84, "isotope": "17O", "quadrupole_coupling_size_MHz": 5.66, "highest_NQR_line_MHz": 1.54}}}, "ground_state": {"method": "r²SCAN", "program": "dft", "energy_above_hull_meV_per_atom": 1, "magnetic_order": "none"}, "notes_on_the_results": {"notes": ["Where the asymmetry is near 1, Vzz's sign and axis say little."]}, "run_times": {"this_property": ["r²SCAN single point with electric field gradients (42 atoms, 96 k-points): 26 s on 16 vCPUs (AMD EPYC)."]}}